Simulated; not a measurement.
{"title": "On bare amorphous HfO₂, one Hf atom takes 1 CF₃COO", "sort": "removal by an acid", "process": "A model of a step in thermal atomic layer etching. Materials and reagents are varied systematically, so this pair needn't be a known or workable etch.", "surface": "bare amorphous HfO₂. The reacting atom is one of the top Hf atoms, chosen for its low coordination. It starts with 5 O as neighbours.", "notation": "Each energy is that of its equation's right side less the left, so it's negative where energy is released. What isn't in square brackets is a gas.", "series": [{"series": "On oxides, a metal atom takes 1 CF₃COO", "what_changes": "the surface", "here": "bare amorphous HfO₂"}, {"series": "On bare amorphous HfO₂, one Hf atom takes 1 of an anionic ligand", "what_changes": "the ligand", "here": "CF₃COO"}, {"series": "On bare amorphous HfO₂, one Hf atom takes one CF₃COO after another", "what_changes": "their number", "here": 1}], "method": {"slab": "The slab was cut from a glass that the learned potential PET-MAD-S 1.6 quenched from the melt, and that r²SCAN+rVV10 relaxed to zero stress. Its lower part is held, and carries three split water molecules. That potential placed the water, and annealed the slab, and r²SCAN+rVV10 then chose among several forms. For this record DFT relaxed all but the 49 held atoms of the slab's 93 (Hf₂₈H₆O₅₉), in a periodic cell of 11.05 by 10.82 Å at 92° (1.19 nm²) that is 30 Å high.", "dft": "Plane-wave PAW DFT in our DFT code, with a cutoff of 570 eV (around which the plane waves fade out), the Γ point alone, Gaussian smearing of 0.02 eV and a dipole correction. Each gas is one molecule in a box, at the same cutoff. Structures were converged on r²SCAN+rVV10's own forces, to 0.03 eV/Å unless a doubt says otherwise, by our optimiser, in which a learned potential only chooses the next point. Each energy is then a single point with a search for lower electronic states, magnetic ones included. The values in HSE06-D3(BJ), rev-vdW-DF2, RPBE and ωB97M-V are such single points on r²SCAN+rVV10's structures, and not those methods' own minima or saddles. RPBE has no dispersion term, so can put a state that dispersion binds, as it does a large adsorbed molecule, far too high.", "search": "Each changed surface was searched with the potential PET-MAD-S 1.6, learned from r²SCAN without spin, with D3(BJ) added, in 624 relaxations from random starts, short hot dynamics, ligands placed anew, hops of anions and hops of protons. Only forms in which every ligand is whole and bonded to the reacting atom, and no other metal atom has moved by over 1.6 Å, were counted. Those counts include a deeper search, from new starts and with more moves of anions, for the surface with 1 CF₃COO on its Hf atom and 1 H on its O atoms. Molecules' shapes and spins were searched with the learned potential OrbMol-v2. DFT relaxed the lowest one or few of each, and its own lowest is given. A lower form may exist."}, "known_errors": ["This sort missed our check against whether acetylacetone etches oxide powders continuously, a little or not at all, which tests only an order. Over 9 cases, the energy of an atom's whole removal from one flat face in r²SCAN+rVV10 put 7 of 20 like pairs (35%) in the measured order, where the mark was 75% and chance gives 50%. So these energies alone don't tell which oxides an acid etches. No other acid was tested. Split afterwards, 4 of 6 pairs of one valence were right, but only 3 of the other 14. The likely reason is that these energies lack the entropy of the gas that is used up, and so favour a metal that takes more ligands.", "Those repeats were made without any deeper search. On halides, slabs with 1.5 to 2.1 times the atoms changed 12 cases' energies by 0.076 eV on average (2.1% of their mean size), and by at most 0.22. VASP, on the same structures and where it found the same total moments, changed 26 cases' energies by 0.035 eV on average (1.3% of their mean size), and by at most 0.18. A finer k-mesh changed 24 cases' energies by 0.007 eV on average (0.2% of their mean size), and by at most 0.08.", "With two or more ligands on the atom, one search alone can miss a far lower form. ", "Molecules and crystals passed our check of the changes between like cases, against measured or tabulated enthalpies, which include the vibrations that these energies lack. r²SCAN+rVV10's mean errors, with their shares of the enthalpies' mean size, were 0.17 eV (5%) for 19 sublimations of halides, 0.10 eV (9%) for 13 gaseous dimers and adducts, 0.31 eV (33%) for 9 gas reactions that each exchange two to four F for Cl (half of it from InF₃ alone) and 0.33 eV (35%) for 4 reactions that form gaseous acetylacetonates. In the first two groups its values mostly lie above the enthalpies. On r²SCAN+rVV10's structures the four shares were 4, 8, 50 and 52% in HSE06-D3(BJ); 11, 10, 39 and 46% in rev-vdW-DF2; 43, 42, 41 and 53% in RPBE; 4, 5, 35 and 24% in ωB97M-V.", "Energies are electronic ones, extrapolated to no smearing, with no zero-point, thermal or entropy terms and no spin–orbit coupling. They hold for this slab and coverage, and the slab's size wasn't varied for this case.", "These are differences between minima. No barrier was calculated, nor any decomposition of the ligands, and each gas is the one written molecule, though some would condense or form larger ones."], "doubts": ["This is one patch of 1.2 nm² of one glass, whose sites differ from each other and from other patches'."], "values": [{"quantity": "energy to take up the last ligand from its acid", "definition": "[the starting surface] + CF₃COOH → [the surface with 1 CF₃COO on its Hf atom and 1 H on its O atoms]", "eV": {"r²SCAN+rVV10": -3.2, "HSE06-D3(BJ)": -3.0, "rev-vdW-DF2": -2.72, "ωB97M-V": -3.33}}], "states": {"about": "All of these are r²SCAN+rVV10's, unless a key names another method. An atom's number is its place in the cell, and a bonded neighbour is any atom within about 1.3 times the sum of the covalent radii. A slab's gap and edges are those of the whole thin slab at its k-points, surface states and underside included, so they aren't the material's own. The dipole is the whole cell's, and is positive where its positive end is on top. Numbers differ from state to state. Positions are those of the reacting atom, its ligands and their bonded neighbours, or of the atoms around a vacancy, with the vacuum along +z.", "each": [{"state": "the starting surface", "formula": "Hf₂₈H₆O₅₉", "bonded_neighbours_Å": {"Hf84": "O68 2.01, O83 2.01, O54 2.02, O81 2.06, O78 2.22"}, "bonds_that_tie_it_to_the_surface_Å": {"Hf84": [2.01, 2.01, 2.02, 2.06, 2.22]}, "bader_charges_e": {"Hf84": 2.67}, "gap_eV": {"r²SCAN+rVV10": 4.29, "HSE06-D3(BJ)": 5.35}, "band_edges_from_the_vacuum_eV": {"r²SCAN+rVV10": {"highest_filled": -7.09, "lowest_empty": -2.8}, "HSE06-D3(BJ)": {"highest_filled": -7.79, "lowest_empty": -2.43}}, "dipole_e_Å": -0.37, "positions_Å": "O54 0.50 6.81 13.90; O68 3.05 8.14 14.26; O78 0.85 4.96 15.83; O81 3.36 5.31 15.56; O83 0.99 8.44 15.93; Hf84 1.97 6.80 15.29"}, {"state": "the surface with 1 CF₃COO on its Hf atom and 1 H on its O atoms", "formula": "Hf₂₈C₂H₇O₆₁F₃", "other_starts_relaxed_by_dft_lie_higher_by_eV": [0.19, 0.25, 0.25, 0.55], "bonded_neighbours_Å": {"Hf84": "O68 2.00, O83 2.08, O81 2.10, O54 2.17, O101 2.20, O78 2.20", "H94": "O82 0.96"}, "bonds_that_tie_it_to_the_surface_Å": {"Hf84": [2.0, 2.08, 2.1, 2.17, 2.2]}, "ligands'_bonds_to_metal_atoms_Å": ["CF₃COO: O95–Hf71 2.33, O101–Hf84 2.20"], "rise_from_its_starting_place_Å": 0.14, "bader_charges_e": {"Hf84": 2.73, "O95": -1.26, "O101": -1.27, "sum over the ligands": -0.82}, "gap_eV": {"r²SCAN+rVV10": 4.39, "HSE06-D3(BJ)": 5.52}, "band_edges_from_the_vacuum_eV": {"r²SCAN+rVV10": {"highest_filled": -6.81, "lowest_empty": -2.43}, "HSE06-D3(BJ)": {"highest_filled": -7.51, "lowest_empty": -1.99}}, "dipole_e_Å": -0.19, "positions_Å": "O54 0.45 6.86 13.96; O68 2.97 8.10 14.20; Hf71 7.43 6.59 15.31; O78 0.87 5.01 15.85; O81 3.35 5.17 15.43; O82 3.14 10.52 16.71; O83 1.02 8.57 15.90; Hf84 2.05 6.82 15.43; H94 2.65 10.32 17.51; O95 5.45 7.77 15.68; C96 4.80 7.66 16.74; C97 5.59 7.80 18.06; F98 5.27 8.93 18.69; F99 5.36 6.79 18.90; F100 6.93 7.83 17.81; O101 3.56 7.49 16.88"}, {"state": "CF₃COOH", "formula": "C₂HO₂F₃", "bonded_neighbours_Å": {"H1": "O2 0.97"}, "bader_charges_e": {"H1": 0.61, "O8": -1.18}}]}, "run_times": ["r²SCAN+rVV10 relaxation in our DFT code, with the learned potential PET-MAD choosing the steps, 6 runs (93 to 101 atoms): 36 to 314 s each on 16 vCPUs (AMD EPYC, Intel Xeon, Intel Xeon Platinum 8488C).", "r²SCAN+rVV10 single point in our DFT code, with a search for lower electronic states, 6 runs (93 to 101 atoms): 109 to 170 s each on 16 vCPUs (AMD EPYC, Intel Xeon, Intel Xeon 6975P-C).", "search for low forms with the learned potential PET-MAD and D3(BJ), 4 runs (96 to 101 atoms): 1,667 to 2,406 s each on 16 vCPUs (AMD EPYC, Intel Xeon).", "search for low forms with the learned potential PET-MAD and D3(BJ) (93 atoms): 1,671 s on 32 vCPUs (AMD EPYC).", "rev-vdW-DF2 single point in our DFT code, with a search for lower electronic states, 2 runs (93 to 101 atoms): 45 to 87 s each on 16 vCPUs (AMD EPYC).", "RPBE single point in our DFT code, with a search for lower electronic states, 2 runs (93 to 101 atoms): 38 to 73 s each on 16 vCPUs (AMD EPYC, Intel Xeon).", "HSE06-D3(BJ) single point in our DFT code, with a search for lower electronic states (93 atoms): 17 s on one H200.", "ωB97M-V single point in our DFT code, with a search for lower electronic states (93 atoms): 49 s on one H200.", "HSE06-D3(BJ) single point in our DFT code, with a search for lower electronic states (101 atoms): 23 s on one H100.", "ωB97M-V single point in our DFT code, with a search for lower electronic states (101 atoms): 57 s on one H100.", "search for a molecule's low forms with the learned potential OrbMol-v2 (8 atoms): 22 s on 8 vCPUs (AMD EPYC).", "r²SCAN+rVV10 relaxation of a molecule in our DFT code, with the learned potential OrbMol-v2 choosing the steps (8 atoms): 20 s on 16 vCPUs (AMD EPYC).", "r²SCAN+rVV10 single point of a molecule in our DFT code, with a search for lower electronic states (8 atoms): 38 s on 8 vCPUs (AMD EPYC).", "rev-vdW-DF2 single point of a molecule in our DFT code, with a search for lower electronic states (8 atoms): 27 s on 8 vCPUs (AMD EPYC).", "RPBE single point of a molecule in our DFT code, with a search for lower electronic states (8 atoms): 14 s on 8 vCPUs (AMD EPYC).", "HSE06-D3(BJ) single point of a molecule in our DFT code, with a search for lower electronic states (8 atoms): 15 s on one H200.", "ωB97M-V single point of a molecule in our DFT code, with a search for lower electronic states (8 atoms): 19 s on one H200."]}